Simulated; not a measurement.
{"formula": "C16H12N8Zn", "space_group": "C2/c", "property": "refractive index and optical absorption", "method": {"name": "r²SCAN+rVV10 by independent particles, moved to HSE06's gap, without excitons, local fields, phonons or spin–orbit coupling", "program": "dft", "known_error": "In our tests on 54 crystals with direct gaps over 1.2 eV, it missed the refractive index measured below the gap by 3% on average, while Abbe numbers were about a quarter too high, and absorption near the edge was often only half the measured."}, "notes": ["Local fields would lower the index and the absorption most for light polarised perpendicular to its chains.", "Coordinates of k are in the reciprocal axes of the conventional cell.", "The remaining notes are on the crystal's structure and ground state.", "The gap in r²SCAN+rVV10 is typically 20 to 30% too narrow, by our tests."], "caution": "The crystal's structure or ground state is in some doubt; see the notes after the results.", "values": {"refractive_index_at_long_wavelengths": 1.72, "electronic_permittivity": 2.97, "refractive_index_at_589_nm": 1.76, "refractive_index_at_589_nm_by_polarisation": {"along b": 1.71, "at 23° from a": 1.71, "at 52° from c": 1.85}, "birefringence_at_long_wavelengths": 0.137, "birefringence_at_589_nm": 0.146, "abbe_number": 30, "onset_of_direct_absorption_at_1_per_μm_eV": 4.9, "onset_above_band_gap_eV": 0.04, "onset_of_direct_absorption_at_10_per_μm_eV": 5.66, "direct_absorption_at_589_nm_per_μm": 0, "efficiency_of_an_ideal_solar_cell_0.5_μm_thick_by_direct_absorption_percent": 0.0}, "structure": {"cell": {"a": 15.065, "b": 9.754, "c": 12.671, "beta": 118.46}, "sites": [["Zn", "4c", 0.25, 0.25, 0], ["C", "8f", 0.0392, 0.1646, 0.9513], ["C", "8f", 0.0575, 0.1693, 0.2725], ["C", "8f", 0.109, 0.2996, 0.334], ["C", "8f", 0.1013, 0.3533, 0.4314], ["C", "8f", 0.1095, 0.1479, 0.721], ["C", "8f", 0.1463, 0.4778, 0.4798], ["C", "8f", 0.1649, 0.3742, 0.2925], ["C", "8f", 0.2076, 0.4982, 0.3457], ["N", "8f", 0.0459, 0.1054, 0.6148], ["N", "8f", 0.1173, 0.2124, 1.0188], ["N", "8f", 0.1726, 0.1749, 0.8176], ["N", "8f", 0.1975, 0.4494, 0.937], ["H", "8f", 0.0727, 0.151, 0.1977], ["H", "8f", 0.0593, 0.3, 0.4684], ["H", "8f", 0.09, 0.0829, 0.3345], ["H", "8f", 0.1403, 0.4764, 0.0541], ["H", "8f", 0.1744, 0.336, 0.2182], ["H", "8f", 0.2506, 0.4405, 0.8147]], "relaxed_in": "r²SCAN+rVV10", "starting_structure": "a measured one from the Crystallography Open Database"}, "ground_state": {"method": "r²SCAN+rVV10", "program": "dft", "energy_above_hull_meV_per_atom": 239, "magnetic_order": "none"}, "notes_on_the_results": {"notes": ["Every transition is moved up by 1.00 eV, which makes the least direct gap 4.86 eV, as in HSE06. That is also its band gap, to within 0.02 eV.", "The transition across r²SCAN+rVV10's least direct gap, at a point near k = (0, 0.39, 0), is weak: its Kane energy 2|p|²/m is 0.02 eV, as a mean over polarisations. The first transition at that point whose mean Kane energy is 1 eV or more lies 0.92 eV higher.", "Some polarisation reaches 1 per μm at 4.87 eV, and each has done so by 4.99 eV. But they don't all reach it at once until 5.29 eV.", "Up to 12 eV, the mean ε₂, smoothed by 0.1 eV, has peaks of 5.6 at 6.3 eV, 7.0 at 6.7 eV, 3.0 at 8.1 eV and 1.5 at 9.9 eV.", "The onsets share the error of HSE06's gap. In our tests on crystals other than halides to which it gave 4 to 6 eV, HSE06 missed 14 measured band gaps by 0.4 eV on average, nearly always too narrow, and 28 edges of absorption by as much, either way.", "The remaining notes are on the crystal's structure and ground state.", "Its volume ends 5% smaller and its cell's a ends 9% shorter than in the measured structure from which it began. The calculation leaves out thermal and zero-point expansion."]}, "run_times": {"this_property": ["HSE06 single point with band energies (74 atoms, 9 k-points, bands at 7 k-points): 35 s on 32 vCPUs (AMD EPYC).", "r²SCAN+rVV10 single point with independent-particle optics (74 atoms, 30 k-points, 318 bands, k·p interpolation between the k-points): 53 s on 16 vCPUs (AMD EPYC).", "r²SCAN+rVV10 single point with independent-particle optics (74 atoms, 30 k-points, 1 k-point for the optics, 116 empty bands): 57 s on 16 vCPUs (AMD EPYC).", "Together these used 48 vCPU-minutes."]}}